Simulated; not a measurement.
{"formula": "NaLiB2N2H10", "space_group": "P-1", "property": "orbital make-up of the electronic states", "method": {"name": "r²SCAN+rVV10, with Löwdin's projections of the states", "program": "our DFT code", "known_error": "In our tests on 61 crystals, our DFT code and VASP agreed within 0.05 eV on a centre and 1 point on a share nine times in ten, but another choice of orbitals often changes a share by 10 to 60% of itself, and typically moves a centre by 0.1 eV, or by 0.3 for an early metal's d and 0.7 for a metal's p."}, "notes": ["Our DFT code projects the states on free atoms' orbitals, made orthogonal by Löwdin's method, and our own script averages over energy, so counts and shares are approximate.", "A shell's centre is the mean energy of the middle 80% of its filled states, over all its element's atoms, and its marks are the means around their 10% and 90% points. Its count includes its share of the bonds, so a formally empty shell has one too.", "What a shell has below the lowest energy that is counted, as in the 2s bands of N, O and F, is left out, so its count can be short.", "Energies are from the valence-band top, and states are counted down to −12 eV. A shell may have gaps between its marks, so its centre is a mean and needn't be a level. Weight in a distant band can pull a mark far out, and the centre too.", "The shares of the highest filled and the lowest empty state are means over any states that are degenerate with them. Those within 0.3 eV can differ, since a flatter band nearby can outweigh that state.", "The remaining notes are on the crystal's structure and ground state.", "The gap in r²SCAN+rVV10 is typically 20 to 30% too narrow, by our tests."], "caution": "Some of these results are doubtful; see the notes after them.", "structure": {"cell": {"a": 4.867, "b": 6.816, "c": 8.739, "alpha": 102.79, "beta": 102.88, "gamma": 102.53}, "sites": [["Na", "2i", 0.1581, 0.2684, 0.4799], ["Li", "2i", 0.4766, 0.0569, 0.8651], ["B", "2i", -0.0078, 0.8708, 0.2567], ["B", "2i", 0.3962, 0.6748, 0.7019], ["N", "2i", 0.1539, 0.7517, 0.1522], ["N", "2i", 0.5412, 0.7744, 0.8893], ["H", "2i", 0.0342, 0.9703, 0.7851], ["H", "2i", 0.1388, 0.5748, 0.6758], ["H", "2i", 0.14, 0.927, 0.4003], ["H", "2i", 0.2113, 0.6392, 0.2013], ["H", "2i", 0.0228, 0.6725, 0.0373], ["H", "2i", 0.2566, 0.2317, 0.7511], ["H", "2i", 0.2371, 0.1824, 0.0899], ["H", "2i", 0.4017, 0.812, 0.6303], ["H", "2i", 0.5002, 0.3387, 0.0534], ["H", "2i", 0.5257, 0.554, 0.642]], "relaxed_in": "r²SCAN+rVV10", "starting_structure": "a measured one from the Crystallography Open Database"}, "values": {"filled_shells": {"B 2p": {"electrons_per_atom": 2.4, "centre_eV": -2.8, "lower_mark_eV": -4.9, "upper_mark_eV": -1.2}, "N 2p": {"electrons_per_atom": 4.3, "centre_eV": -3.96, "lower_mark_eV": -7.2, "upper_mark_eV": -0.4}, "H 1s": {"electrons_per_atom": 0.8, "centre_eV": -3.94, "lower_mark_eV": -7.6, "upper_mark_eV": -1.0}}, "shares_within_0.3_eV_of_the_valence_band_top_percent": {"N 2p": 56, "H 1s": 25, "B 2p": 11, "the rest": 7}, "shares_within_0.3_eV_of_the_conduction_band_bottom_percent": {"H 1s": 30, "B 2p": 19, "N 2p": 5, "the rest": 47}, "shares_of_the_highest_filled_state_percent": {"N 2p": 58, "H 1s": 25, "B 2p": 11, "the rest": 7}, "shares_of_the_lowest_empty_state_percent": {"H 1s": 27, "B 2p": 19, "N 2p": 4, "the rest": 49}}, "ground_state": {"method": "r²SCAN+rVV10", "program": "our DFT code", "energy_above_hull_meV_per_atom": 35, "magnetic_order": "none"}, "notes_on_the_results": {"notes": ["The rest of the states lies in shells that aren't named, such as most elements' outer s, or in no orbital, as between the atoms. At the conduction-band bottom it is so large that the named shells are a poor description. Most metals' empty p shells aren't projected on, so their neighbours' counts and shares take in part of that weight.", "The remaining notes are on the crystal's structure and ground state.", "Its volume ends 9% smaller than in the measured structure from which it began, which is beyond the usual error.", "Learned potentials relaxed some other structures of this formula and put them higher, and DFT didn't calculate them, so one may still be lower."]}, "run_times": {"this_property": ["Our DFT code, r²SCAN+rVV10 single point with density of states (32 atoms, 72 k-points, 756-point k-mesh for the density of states): 36 s on 16 vCPUs (AMD EPYC)."]}}